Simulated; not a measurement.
{"formula": "Cs2Mo3O9(SeO3)", "space_group": "P6_3", "property": "Bader charges", "method": {"name": "r²SCAN, with Bader's analysis of the density", "program": "our DFT code", "known_error": "In our tests on over 100 crystals, our DFT code's and VASP's mean charges of an element differed by 0.01 e in the median, and by about 0.3 e at most, in perchlorates, where our DFT code's match a calculation with all the electrons."}, "notes": ["Sites are numbered by element in the order of the structure's list, and are given only where an element's atoms differ by 0.05 e or more.", "A Bader charge is not an oxidation state: in a salt it's usually smaller, and in an alloy it also counts how the atoms share the space.", "Our own script averages the atoms' charges, and gives any maximum of the density on a bond between two like atoms of a non-metal or metalloid to those atoms.", "The remaining notes are on the crystal's structure and ground state.", "The gap in r²SCAN is typically 20 to 30% too narrow, by our tests."], "structure": {"cell": {"a": 7.328, "c": 12.542}, "sites": [["Cs", "2b", "1/3", "2/3", 0], ["Cs", "2b", "1/3", "2/3", 0.3682], ["Mo", "6c", 0.1353, 0.3389, 0.7019], ["Se", "2a", 0, 0, 0.4245], ["O", "6c", 0.089, 0.5471, 0.745], ["O", "6c", 0.1166, 0.8716, 0.8671], ["O", "6c", 0.1231, 0.2516, 0.1914], ["O", "6c", 0.2, 0.3991, 0.5705]], "relaxed_in": "r²SCAN", "starting_structure": "a calculated one from the Materials Project"}, "values": {"mean_charges_e": {"Cs": 0.92, "Mo": 2.83, "Se": 2.1, "O": -1.04}, "charges_of_unlike_sites_e": {"O1": -1.06, "O2": -1.16, "O3": -1.05, "O4": -0.88}, "mean_basin_volumes_Å3": {"Cs": 36.1, "Mo": 8.9, "Se": 14.7, "O": 14.8}}, "ground_state": {"method": "r²SCAN", "program": "our DFT code", "energy_above_hull_meV_per_atom": 0, "magnetic_order": "none"}, "run_times": {"this_property": ["Our DFT code, r²SCAN single point with Bader charges (36 atoms, 75 k-points): 19 s on 16 vCPUs (AMD EPYC)."]}}